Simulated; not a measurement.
{"formula": "Cu3GeS4", "space_group": "Pmn2_1", "property": "plasma frequency and Fermi velocity", "method": {"name": "r²SCAN", "program": "The DFT code and BoltzTraP2 26.3.1", "known_error": "In our tests on 28 metals, its plasma frequencies missed the measured ones by 13% in the median and were mostly too high, most of all in the magnets Fe and FeSn, at 1.7 and 2.6 times the measured."}, "notes": ["BoltzTraP2 interpolated the bands from 840 irreducible k-points. The sums over the Fermi surface are at 300 K, without spin–orbit coupling. The plasma frequency is Drude's, unscreened. All electrons are taken to have one mean free path λ, which isn't calculated. Correlations that make electrons heavier are left out."], "values": {"plasma_frequency_eV": 2.29, "rms_fermi_velocity_1e5_m_per_s": 2.64, "resistivity_times_mean_free_path_1e-16_ohm_m2": 26.4, "lowest_plasma_frequency_eV": 2.04, "highest_plasma_frequency_eV": 2.54, "resistivity_times_mean_free_path_along_best_axis_1e-16_ohm_m2": 22.3, "resistivity_times_mean_free_path_along_worst_axis_1e-16_ohm_m2": 32.9}, "structure": {"cell": {"a": 7.332, "b": 6.379, "c": 6.144}, "sites": [["Cu", "2a", 0, 0.1599, 0], ["Cu", "4b", 0.2498, 0.3309, 0.4996], ["Ge", "2a", 0, 0.8321, 0.5042], ["S", "2a", 0, 0.1634, 0.6318], ["S", "2a", 0, 0.8293, 0.1367], ["S", "4b", 0.2507, 0.3344, 0.1303]], "relaxed_in": "r²SCAN", "starting_structure": "a calculated one from the Open Quantum Materials Database"}, "ground_state": {"method": "r²SCAN", "program": "dft", "energy_above_hull_meV_per_atom": 8, "magnetic_order": "none"}, "notes_on_the_results": {"notes": ["The plasma frequency is 2.54 eV along c, 2.28 along a and 2.04 along b, with a root mean square of 2.29. On their own k-mesh, these sums have 0.52 states per eV and atom at the Fermi level.", "The resistivity times λ is 22.3 × 10⁻¹⁶ Ω m² along c, 26.0 along a and 32.9 along b, with a harmonic mean of 26.4.", "The remaining notes are on the crystal's structure and ground state.", "The crystal lies 8 meV per atom above another structure of this formula, one from Alexandria in space group I-42m."]}, "run_times": {"this_property": ["r²SCAN single point with band energies, 7 runs (16 atoms, 160 k-points): from 25 s (bands at 63 k-points) to 89 s (bands at 320 k-points) on 16 vCPUs (Intel Xeon), summing to 6.8 min.", "BoltzTraP2, band interpolation and Boltzmann transport, 4 runs (16 atoms, 6 bands): from 3 s (63 irreducible k-points) to 5 s (840 irreducible k-points) on 4 vCPUs (AMD EPYC), summing to 15 s.", "Together these used 1.8 vCPU-hours."]}}